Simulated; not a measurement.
{"formula": "Hf6N", "space_group": "P-31c", "property": "optical response and colour of a metal", "method": {"name": "r²SCAN", "program": "dft", "known_error": "In our tests on 21 metals, its reflectance near 633 nm missed the measured one by 4 percentage points in the median, but by 19 to 28 in copper, TiN and AuAl₂, and in an earlier test by 38 in VN."}, "notes": ["The spectrum is that of independent particles, without local fields or spin–orbit coupling. The free electrons' damping isn't calculated, but taken as 0.1 eV. The transitions between bands are smeared by 0.1 eV, and their lifetimes, which would smooth peaks and dips, are left out.", "A reflectance is a flat surface's at normal incidence, and the colour is that of its mirror reflection in daylight. They and ε are means over polarisations. The film is free-standing and has that mean ε, and the sunlight is AM1.5G. The sphere is far smaller than the wavelength, and a value for a range is a mean over photon energy. The dip is the lowest clear local minimum from 390 to 750 nm, and its place is only rough.", "The lowest plasmon is taken as the first energy at which ε₁ rises through zero with an ε₂ under 2, or under 5 if that zero is sharp. The strongest peak of energy loss can lie far higher. Over 8 eV ε₁ often grazes zero, so the plasmon can be many eV wide, and another zero could have counted. Its energy hasn't been tested against measurement."], "values": {"unscreened_plasma_energy_of_free_electrons_eV": 2.4, "least_unscreened_plasma_energy_over_polarisations_eV": 2.08, "polarisation_of_plasmon_and_onset": "along c", "lowest_plasmon_eV": 16.98, "interband_onset_eV": null, "reflectance_percent": {"450 nm": 52, "550 nm": 51, "633 nm": 49, "650 nm": 50}, "permittivity_at_633_nm": {"ε1": 5.7, "ε2": 19}, "dip_in_reflectance": {"wavelength_nm": 620, "reflectance_percent": 49}, "interband_ε2": {"0.5 eV": 40, "0.75 eV": 42, "1 eV": 36, "1.25 eV": 28, "1.5 eV": 27, "2 eV": 19, "3 eV": 16, "5 eV": 6.0}, "colour_CIELAB": {"L*": 76, "a*": 0, "b*": -2, "C*": 2}, "sunlight_absorbed_by_an_opaque_piece_percent": 45, "daylight_through_a_10_nm_film_percent": 22, "width_of_hyperbolic_range_eV": 0.0, "absorption_of_a_small_sphere_in_water_um2_per_um3": {"400 to 700 nm": 13, "700 to 1350 nm": 4.6}, "mean_interband_ε2_from_800_to_2500_nm": 35}, "structure": {"cell": {"a": 5.559, "c": 10.243}, "sites": [["Hf", "12i", 0.007, 0.34, 0.1218], ["N", "2c", "1/3", "2/3", 0.25]], "relaxed_in": "r²SCAN", "starting_structure": "a calculated one from the Open Quantum Materials Database"}, "ground_state": {"method": "r²SCAN", "program": "dft", "energy_above_hull_meV_per_atom": 0, "magnetic_order": "none"}, "notes_on_the_results": {"notes": ["The free electrons' plasma energy is 2.40 eV (2.1 across c and 2.9 along c). The plasmon is given for light polarised along c, where the crystal conducts best. That polarisation's ε₁ first rises through zero at 0.31 eV, but with an ε₂ of 81 that is too damped to count as a plasmon. The lowest zero that is sharp, or has little loss, is the plasmon at 16.98 eV.", "Up to 8 eV, the mean ε₂ of the transitions between bands has a local peak of 45 at 0.6 eV. For light polarised along c, the ε₂ of the transitions between bands is already over 1 at 0.3 eV, the lowest energy that is looked at, so no onset is given. A clear window, in which it stays under 1 just above the plasmon, is looked for only where the plasmon lies under 5 eV.", "The absorption of a small sphere of it in water has no strong, clear peak between 0.5 and 5 eV, but rises to 69 μm² per μm³ by 5 eV. The sphere's plasmon needs ε₁ near −3.5 and a small ε₂.", "From 0.68 eV to 1.95 eV, ε₁ is negative for one polarisation and positive for another, and that is the widest of several such stretches. But to count as hyperbolic it has to be larger in size than ε₂ in both, and no such range is 0.05 eV wide. Within that stretch it comes nearest at 1.65 eV, where ε is 6.6 + 22i across c and −6.1 + 21i along c."]}, "run_times": {"this_property": ["r²SCAN single point with independent-particle optics (14 atoms, 320 k-points, 139 empty bands, k·p interpolation between the k-points): 60 min on 16 vCPUs (AMD EPYC)."]}}